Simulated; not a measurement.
{"property": "hyperfine couplings of a paramagnetic defect, as ESR and ENDOR would see them", "host": "θ-Al₂O₃", "formula": "Al2O3", "defect": "Ga on a site of Al next to Ga on a site of Al", "symbol": "Ga_Al–Ga_Al", "charge": -1, "spin_S": "1/2", "lies_on": "site 1 of Al's 2 kinds (4 O at a mean 1.77 Å in the crystal) and site 1 of Al's 2 kinds (4 O at a mean 1.77 Å in the crystal)", "method": "Every coupling is calculated by DFT, and not measured, in the plane-wave PAW program VASP 6.6.1 (a patched build), with the tensors as in Szász, Hornos, Marsman and Gali (Phys. Rev. B 88, 075202). Each is under its method's name: the screened hybrid HSE06; DD-PBE0, an unscreened hybrid with a share of 1/ε∞ = 0.332 of exact exchange (with ε∞ from r²SCAN in our DFT code); the meta-GGA r²SCAN; or the GGA PBEsol. With less exact exchange a trapped carrier tends to spread further. The cell has 190 sites, on r²SCAN's lattice from our DFT code, with the Γ point alone, a cutoff of 405 eV and the PAW files Al_GW, Ga_d_GW and O. The starting structure and the spin came from an earlier search over sites, shapes and spins, in r²SCAN and HSE06 in our DFT code. HSE06 relaxed it at that spin, aiming at forces under 0.05 eV/Å. Each method was then made self-consistent at that one structure and spin, from HSE06's orbitals. The contact term includes VASP's perturbative term for the core's polarisation at O, which VASP finds with a GGA's potential in every method. It leaves out the frozen core's polarisation at Al and Ga. The calculation is scalar-relativistic, with no spin–orbit coupling, and so has no g shift and no orbital term. It has no vibrations either. Nuclear spins, moments and abundances are from EasySpin's table, after Stone (IAEA INDC(NDS)-0658 and 0650).", "lab_check": "For nuclei other than transition-metal guests' own, the method passed its check against 73 measured couplings of 45 centres: HSE06's median error in a coupling's size was 7%, with 65 within 30%. DD-PBE0's was 7%, r²SCAN's 10% and PBEsol's 19%. HSE06's median error in 16 measured quadrupole couplings' sizes was 8%, and 58 of 71 centres had the point group of their source's model. Signs weren't checked, and many of the measured values were read from abstracts or from others' tables. Another 8 measured centres have no finished calculation.", "known_error": "In tests in HSE06 on a few centres, the largest coupling of the atom with the most spin changed by up to 7% in a cell twice as large (5 centres, in SiC, AlN, Si₃N₄ and HfO₂), by up to 3% with a higher cutoff and finer grids (9 centres), and by under 1% when relaxed further (10). In the first two of those tests, weaker couplings changed by up to 11% and 6%. All of those were at the Γ point. For five more centres in smaller cells of InGaZnO₄, In₂O₃ and ZnO, three of them at a mean-value point, the higher cutoff and finer grids changed none by over 4%. In narrower gaps the spin reaches further, and the errors are larger: for Se⁺ in Si, in PBEsol, 512 sites on a mesh changed the nearest Si's coupling by about 20%, and a weaker one by over a factor of two. Each PAW file was tested on a few small radicals or free ions, against all-electron X2C in PySCF in the same functional, with the coupling's operator by our own code. Each isotope below has VASP's error in a for the worst test with s-like spin, and for the worst with pure p or d spin, whose a comes from polarisation alone, where there was such a test. Those errors are percentages of the all-electron HSE06 value, and a positive one lies on the side away from zero. With p or d spin, much of r²SCAN's and PBEsol's difference from HSE06 in a is this error in the core's treatment, so b and the atoms' spins compare the functionals more fairly. The field gradients weren't tested in that way. Quadrupole couplings of B, Zn, Ga, Ge and In may be somewhat off. Searching 61 defects again, with three times the random moves, found a lower state at 7 of their 183 stable charges (4%).", "definitions": "Couplings are for H = S·A·I, with the state's whole spin S, and include the sign of the isotope's magnetic moment. The isotropic part a is the contact term. The axial part b is half of the dipolar principal value of largest size, so an axial tensor has a + 2b along its axis and a − b across it. At g = 2, 28.0 MHz splits a line by 1 mT. Vzz is the electric field gradient's principal value of largest size, and η is |Vxx − Vyy|/|Vzz|. In the methods other than HSE06, b and Vzz are from the principal values whose axes lie nearest to HSE06's. An atom's spin is the net spin, in electrons, of all the space that is nearer to it than to any other atom, so a vacancy's is shared among its neighbours. The parts by angular momentum are those within its PAW sphere, which misses much of a diffuse orbital and can take in some of a neighbour's. Places are in Å from the defect's middle. They and the axes are in the Cartesian frame of the primitive cell below. A small v is a vacancy.", "notes": ["In the search this charge was never the lowest, at any Fermi level in the gap, so it would be seen only out of equilibrium, as after light or irradiation.", "The quadrupole coupling of Al may be somewhat too small, through its PAW file."], "structure_in_HSE06": {"in_words": "One Ga lies on a 4-fold site of Al, with 4 O at 1.86 to 1.92 Å. One Ga lies on a 4-fold site of Al, with 4 O at 1.86 to 1.92 Å. Those two atoms are 2.60 Å apart.", "atoms_as_element_x_y_z_spin": ["Ga 0.00 1.30 0.00 0.23", "Ga 0.00 -1.30 0.00 0.23", "O -0.35 -1.48 -1.82 0.07", "O -0.35 1.48 -1.82 0.07", "O 1.27 0.00 0.41 0.12", "O 1.02 2.88 0.30 0.00", "O 1.02 -2.88 0.31 0.00", "O -1.30 -1.49 1.40 0.06", "O -1.31 1.48 1.40 0.06"]}, "spin_on_all_atoms_by_element": {"HSE06": {"Al": 0.06, "Ga": 0.45, "O": 0.48}, "DD-PBE0": {"Al": 0.05, "Ga": 0.47, "O": 0.48}, "r²SCAN": {"Al": 0.07, "Ga": 0.44, "O": 0.49}, "PBEsol": {"Al": 0.12, "Ga": 0.37, "O": 0.51}}, "isotopes": {"⁶⁹Ga": {"I": "3/2", "γ/2π_MHz/T": 10.248, "Q_barn": 0.171, "natural_abundance_percent": 60.108, "tests_on_radicals": {"with s-like spin": {"all_electron_a_in_HSE06_MHz": 1783, "VASP's_error_percent": {"HSE06": -1, "r²SCAN": -3, "PBEsol": 0}}, "with pure p spin": {"all_electron_a_in_HSE06_MHz": -310, "VASP's_error_percent": {"HSE06": 22, "r²SCAN": 31, "PBEsol": 5}}, "VASP's_error_in_b_in_HSE06_percent": -2}}, "¹⁷O": {"I": "5/2", "γ/2π_MHz/T": -5.774, "Q_barn": -0.0256, "natural_abundance_percent": 0.038, "tests_on_radicals": {"with s-like spin": {"all_electron_a_in_HSE06_MHz": -275, "VASP's_error_percent": {"HSE06": 3, "r²SCAN": 15, "PBEsol": 6}}, "with pure p spin": {"all_electron_a_in_HSE06_MHz": -58.8, "VASP's_error_percent": {"HSE06": 5, "r²SCAN": 69, "PBEsol": 19}}, "VASP's_error_in_b_in_HSE06_percent": 2}}, "²⁷Al": {"I": "5/2", "γ/2π_MHz/T": 11.103, "Q_barn": 0.1466, "natural_abundance_percent": 100.0, "tests_on_radicals": {"with s-like spin": {"all_electron_a_in_HSE06_MHz": 640, "VASP's_error_percent": {"HSE06": -1, "r²SCAN": -5, "PBEsol": 0}}, "with pure p spin": {"all_electron_a_in_HSE06_MHz": -118, "VASP's_error_percent": {"HSE06": 4, "r²SCAN": 11, "PBEsol": -4}}, "VASP's_error_in_b_in_HSE06_percent": 0}}}, "about_the_shells": "No symmetry was imposed on the runs. The approximate point group has those of the crystal's operations that keep the nearby atoms within 0.07 Å (0.2 Å in a flexible network, if its bonds match), and the main spins and their couplings within 15%, in HSE06 or on a mesh if one was run. Spins and tensors are averaged over it, since the supercell and its k-point often have less symmetry than the defect. Where they split like nuclei by more than that, the group found is too low. A shell is the nuclei of one element that lie about as far from the defect's middle and whose principal values match within about 5% of the largest, by symmetry or by chance. Its values are their mean, and its place, neighbours and axis are those of one of them. Only the defect's own atoms, those with the most spin and the most strongly coupled are given, and none that lies nearly as close to the defect's image in the next cell. The values are for one frozen structure, whose spin can be gathered on fewer atoms than ESR finds. A real centre that hops or tunnels between like distortions shows their average, and one on another of the host's sites may differ.", "approximate_point_group": "Cs", "shells": [{"nucleus": "⁶⁹Ga", "count": 2, "role": "the defect's own and the one with the most spin in HSE06", "place_Å": "0.00 1.30 0.00", "neighbours": "4 O at 1.86 to 1.92 Å", "spin_on_each_atom": {"HSE06": 0.227, "DD-PBE0": 0.234, "r²SCAN": 0.22, "PBEsol": 0.183}, "spin_in_its_sphere_in_HSE06": {"s": 0.086, "p": 0.048, "d": 0.019}, "isotropic_a_MHz": {"HSE06": 1763, "DD-PBE0": 1757, "r²SCAN": 1806, "PBEsol": 1611}, "axial_b_MHz": {"HSE06": 40.8, "DD-PBE0": 44.1, "r²SCAN": 39.2, "PBEsol": 28.1}, "principal_values_in_HSE06_MHz": [1845, 1724, 1721], "axis_of_b_in_HSE06": "0.56 0.83 0.09", "quadrupole_coupling_eQVzz/h_MHz": {"HSE06": 9.77, "DD-PBE0": 10.7, "r²SCAN": 9.05, "PBEsol": 8.02}, "η_in_HSE06": 0.69}, {"nucleus": "¹⁷O", "count": 1, "place_Å": "1.27 0.00 0.41", "from_the_nearest_atom_with_the_most_spin_Å": 1.86, "neighbours": "1 Al at 1.74 Å and 2 Ga at 1.86 Å", "spin_on_each_atom": {"HSE06": 0.123, "DD-PBE0": 0.126, "r²SCAN": 0.122, "PBEsol": 0.107}, "spin_in_its_sphere_in_HSE06": {"s": 0.026, "p": 0.084}, "isotropic_a_MHz": {"HSE06": -245, "DD-PBE0": -251, "r²SCAN": -240, "PBEsol": -210}, "core's_part_of_a_in_HSE06_MHz": 10.4, "axial_b_MHz": {"HSE06": -18.1, "DD-PBE0": -18.6, "r²SCAN": -18.0, "PBEsol": -15.0}, "principal_values_in_HSE06_MHz": [-281, -227, -227], "axis_of_b_in_HSE06": "0.95 0.00 0.30", "quadrupole_coupling_eQVzz/h_MHz": {"HSE06": 4.65, "DD-PBE0": 4.57, "r²SCAN": 4.59, "PBEsol": 4.87}, "η_in_HSE06": 0.03}, {"nucleus": "¹⁷O", "count": 2, "place_Å": "-0.35 -1.48 -1.82", "from_the_nearest_atom_with_the_most_spin_Å": 1.86, "neighbours": "2 Al at 1.81 to 1.85 Å and 1 Ga at 1.86 Å", "spin_on_each_atom": {"HSE06": 0.065, "DD-PBE0": 0.066, "r²SCAN": 0.064, "PBEsol": 0.06}, "spin_in_its_sphere_in_HSE06": {"s": 0.012, "p": 0.039}, "isotropic_a_MHz": {"HSE06": -109, "DD-PBE0": -109, "r²SCAN": -109, "PBEsol": -104}, "core's_part_of_a_in_HSE06_MHz": 4.96, "axial_b_MHz": {"HSE06": -8.43, "DD-PBE0": -8.64, "r²SCAN": -8.52, "PBEsol": -7.36}, "principal_values_in_HSE06_MHz": [-126, -101, -101], "axis_of_b_in_HSE06": "-0.01 0.42 0.91", "quadrupole_coupling_eQVzz/h_MHz": {"HSE06": 3.42, "DD-PBE0": 3.38, "r²SCAN": 3.3, "PBEsol": 3.43}, "η_in_HSE06": 0.6}, {"nucleus": "¹⁷O", "count": 2, "place_Å": "-1.30 -1.49 1.40", "from_the_nearest_atom_with_the_most_spin_Å": 1.92, "neighbours": "3 Al at 1.90 to 1.97 Å and 1 Ga at 1.92 Å", "spin_on_each_atom": {"HSE06": 0.063, "DD-PBE0": 0.064, "r²SCAN": 0.061, "PBEsol": 0.057}, "spin_in_its_sphere_in_HSE06": {"s": 0.011, "p": 0.037}, "isotropic_a_MHz": {"HSE06": -102, "DD-PBE0": -102, "r²SCAN": -102, "PBEsol": -97.1}, "core's_part_of_a_in_HSE06_MHz": 4.82, "axial_b_MHz": {"HSE06": -8.06, "DD-PBE0": -8.27, "r²SCAN": -8.14, "PBEsol": -7.06}, "principal_values_in_HSE06_MHz": [-118, -94.4, -94.1], "axis_of_b_in_HSE06": "-0.55 -0.41 0.73", "quadrupole_coupling_eQVzz/h_MHz": {"HSE06": -1.58, "DD-PBE0": -1.52, "r²SCAN": -1.61, "PBEsol": -1.9}, "η_in_HSE06": 0.11}, {"nucleus": "²⁷Al", "count": 1, "place_Å": "3.00 0.00 0.63", "from_the_nearest_atom_with_the_most_spin_Å": 3.33, "neighbours": "6 O at 1.74 to 2.06 Å", "spin_on_each_atom": {"HSE06": 0.016, "DD-PBE0": 0.016, "r²SCAN": 0.016, "PBEsol": 0.016}, "spin_in_its_sphere_in_HSE06": {"s": 0.01, "p": 0.008, "d": 0.002}, "isotropic_a_MHz": {"HSE06": 92.6, "DD-PBE0": 88.7, "r²SCAN": 93.1, "PBEsol": 97.4}, "axial_b_MHz": {"HSE06": 3.65, "DD-PBE0": 3.77, "r²SCAN": 3.53, "PBEsol": 2.92}, "principal_values_in_HSE06_MHz": [99.9, 88.9, 88.9], "axis_of_b_in_HSE06": "1.00 0.00 0.01", "quadrupole_coupling_eQVzz/h_MHz": {"HSE06": -12.4, "DD-PBE0": -12.6, "r²SCAN": -11.8, "PBEsol": -11.4}, "η_in_HSE06": 0.36}, {"nucleus": "¹⁷O", "count": 1, "place_Å": "-2.81 0.00 -0.46", "from_the_nearest_atom_with_the_most_spin_Å": 3.13, "neighbours": "3 Al at 1.75 to 1.87 Å", "spin_on_each_atom": {"HSE06": 0.044, "DD-PBE0": 0.045, "r²SCAN": 0.041, "PBEsol": 0.037}, "spin_in_its_sphere_in_HSE06": {"s": 0.004, "p": 0.014}, "isotropic_a_MHz": {"HSE06": -38.6, "DD-PBE0": -38.4, "r²SCAN": -39.1, "PBEsol": -38.9}, "core's_part_of_a_in_HSE06_MHz": 1.83, "axial_b_MHz": {"HSE06": -3.29, "DD-PBE0": -3.47, "r²SCAN": -3.52, "PBEsol": -2.7}, "principal_values_in_HSE06_MHz": [-45.2, -35.3, -35.2], "axis_of_b_in_HSE06": "1.00 0.00 0.02", "quadrupole_coupling_eQVzz/h_MHz": {"HSE06": 3.43, "DD-PBE0": 3.48, "r²SCAN": 3.25, "PBEsol": 3.03}, "η_in_HSE06": 0.21}, {"nucleus": "²⁷Al", "count": 2, "place_Å": "-0.01 -2.93 -2.85", "from_the_nearest_atom_with_the_most_spin_Å": 3.28, "neighbours": "6 O at 1.81 to 2.03 Å", "spin_on_each_atom": {"HSE06": 0.006, "DD-PBE0": 0.006, "r²SCAN": 0.007, "PBEsol": 0.007}, "spin_in_its_sphere_in_HSE06": {"s": 0.004, "p": 0.002, "d": 0.001}, "isotropic_a_MHz": {"HSE06": 35.5, "DD-PBE0": 32.6, "r²SCAN": 36.6, "PBEsol": 43.7}, "axial_b_MHz": {"HSE06": 1.37, "DD-PBE0": 1.42, "r²SCAN": 1.32, "PBEsol": 1.09}, "principal_values_in_HSE06_MHz": [38.2, 34.1, 34.1], "axis_of_b_in_HSE06": "-0.20 0.87 0.45", "quadrupole_coupling_eQVzz/h_MHz": {"HSE06": -5.04, "DD-PBE0": -5.16, "r²SCAN": -4.74, "PBEsol": -4.53}, "η_in_HSE06": 0.67}, {"nucleus": "²⁷Al", "count": 2, "place_Å": "-1.39 -2.90 2.66", "from_the_nearest_atom_with_the_most_spin_Å": 3.4, "neighbours": "6 O at 1.87 to 2.02 Å", "spin_on_each_atom": {"HSE06": 0.005, "DD-PBE0": 0.005, "r²SCAN": 0.005, "PBEsol": 0.005}, "spin_in_its_sphere_in_HSE06": {"s": 0.002, "p": 0.002, "d": 0.001}, "isotropic_a_MHz": {"HSE06": 23.0, "DD-PBE0": 20.7, "r²SCAN": 24.0, "PBEsol": 30.4}, "axial_b_MHz": {"HSE06": 1.05, "DD-PBE0": 1.08, "r²SCAN": 1.01, "PBEsol": 0.85}, "principal_values_in_HSE06_MHz": [25.1, 22.0, 22.0], "axis_of_b_in_HSE06": "0.00 0.74 -0.67", "quadrupole_coupling_eQVzz/h_MHz": {"HSE06": -4.48, "DD-PBE0": -4.56, "r²SCAN": -4.23, "PBEsol": -4.1}, "η_in_HSE06": 0.63}], "agreement_between_methods": {"about": "Each is against HSE06. The overlap is 1 − Σ|s − s′|/Σ(|s| + |s′|) over all atoms, and is 1 where their spins are the same. The counts and the mean are over the shells above that have a principal value of 5 MHz or more in HSE06, and the mean is of the changes' sizes, in the principal value whose axis lies nearest to that of HSE06's largest.", "DD-PBE0": {"overlap_of_the_atoms'_spins": 0.98, "shells_with_the_same_sign_of_a": "8 of 8", "same_strongest_shell": true, "mean_change_in_the_largest_principal_value_percent": 3}, "r²SCAN": {"overlap_of_the_atoms'_spins": 0.98, "shells_with_the_same_sign_of_a": "8 of 8", "same_strongest_shell": true, "mean_change_in_the_largest_principal_value_percent": 2}, "PBEsol": {"overlap_of_the_atoms'_spins": 0.87, "shells_with_the_same_sign_of_a": "8 of 8", "same_strongest_shell": true, "mean_change_in_the_largest_principal_value_percent": 11}}, "host_crystal": {"space_group": "C2/m", "primitive_cell_Å": ["0.0000 2.9100 0.0000", "-1.3533 0.0000 5.4554", "5.9045 -1.4550 -0.0128"], "supercell_matrix": [[4, -1, 0], [1, -1, -2], [3, 2, 1]], "nearest_image_Å": 12.9}, "run_times": ["a rough start in PBEsol or PBEsol+U, an HSE06 relaxation, and the couplings in HSE06 and then in the three other methods, in VASP (190 atoms): 8,140 s on 16 vCPUs (AMD EPYC)."]}